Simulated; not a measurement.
{"formula": "Hf2ZrNi4As4", "space_group": "Pm", "property": "relaxed structure and formation energy", "method": {"name": "r²SCAN", "program": "dft", "known_error": "On compounds other than oxides and halides in our tests, it missed measured formation enthalpies by 0.06 eV per atom and volumes by 1.6% on average. Its competing phases and elements may have used any of our builds. Put on one zero, their energies agreed within 0.13 meV per atom in nine of ten, but about one magnetic run in fifty ended in another state."}, "notes": ["A learned potential took the relaxation's first steps, and DFT finished it. No distortion of lower symmetry was looked for, except any that an order of spins or orbitals brings, so the crystal may be unstable against one.", "The values with spin–orbit coupling rest on a further run, with no atom moved. All the others leave it out.", "The hull is built from a list of measured and predicted phases of these elements, in the same method. Most of those were relaxed by a learned potential and then loosely by DFT, which in a few left the potential's cell as it was.", "In our tests the cohesive energies of 22 transition metals missed by 0.4 eV per atom on average, and a compound carries its elements' errors in proportion.", "The states at the Fermi level are averaged over about 0.1 eV.", "A label such as Hf1 counts that element's sites, in the structure's order.", "Our list of phases has no other structure of this formula, so none was compared."], "values": {"formation_energy_eV_per_atom": -0.807, "energy_above_hull_meV_per_atom": 21, "cohesive_energy_eV_per_atom": 5.22, "band_gap_eV": 0.0, "states_at_fermi_level_per_eV_per_atom": 0.16, "unenhanced_sommerfeld_coefficient_mJ_per_K2_per_mol_of_atoms": 0.37, "density_g_per_cm3": 9.33, "volume_Å3_per_atom": 15.89, "magnetic_order": "none", "formation_energy_with_spin_orbit_eV_per_atom": -0.806, "band_gap_with_spin_orbit_eV": 0.0, "states_at_fermi_level_with_spin_orbit_per_eV_per_atom": 0.16, "dimensions_of_bonding": 3, "is_polar": true, "nearest_neighbours_Å": {"Ni–As": 2.36, "Hf–As": 2.58, "Hf–Ni": 2.73, "Zr–As": 2.73}, "neighbours": {"Hf1": "5 As (1 at 2.58, 2 at 2.66 and 2 at 2.74 Å), 6 Ni at 2.82 to 3.07 Å and 2 Hf at 3.28 and 3.39 Å [1 more As at 3.60 Å]", "Hf2": "6 Ni at 2.73 to 3.03 Å, 5 As (2 at 2.73, 1 at 2.77 and 2 at 2.79 Å), 2 Hf at 3.28 and 3.39 Å and 2 Zr at 3.34 Å [1 more As at 3.66 Å]", "Zr": "5 As (2 at 2.73, 1 at 2.75 and 2 at 2.79 Å), 6 Ni (3 at 2.77, 1 at 3.00 and 2 at 3.02 Å) and 2 Hf at 3.34 Å [1 more As at 3.39 Å]", "Ni1": "4 As (2 at 2.36, 1 at 2.46 and 1 at 2.49 Å), 2 Ni at 2.66 Å, 2 Hf at 2.73 and 3.07 Å and 2 Zr at 2.77 Å [NiAs₄ tetrahedron, angles 103 to 115°]", "Ni2": "4 As (3 at 2.37 and 1 at 2.40 Å), 2 Ni at 2.80 Å, 2 Hf at 2.82 and 3.03 Å and 2 Zr at 3.02 Å [NiAs₄ tetrahedron, angles 92 to 118°]", "Ni3 and Ni4": "4 As at 2.39 to 2.52 Å, 2 Ni at 2.66 to 2.80 Å, 4 Hf at 2.82 to 3.02 Å and 1 Zr at 2.77 to 3.00 Å", "As1": "4 Ni (2 at 2.39, 1 at 2.40 and 1 at 2.46 Å), 2 Zr at 2.73 Å and 1 Hf at 2.77 Å", "As2": "4 Ni (1 at 2.37, 2 at 2.47 and 1 at 2.49 Å), 1 Hf at 2.58 Å and 2 Zr at 2.79 Å", "As3": "4 Ni (2 at 2.36, 1 at 2.44 and 1 at 2.52 Å) and 4 Hf (2 at 2.66 and 2 at 2.79 Å)", "As4": "4 Ni (2 at 2.37, 1 at 2.42 and 1 at 2.48 Å), 4 Hf (2 at 2.73 and 2 at 2.74 Å) and 1 Zr at 2.75 Å"}, "shortest_distances_of_other_pairs_Å": {"Zr–Zr": 3.8}, "lowest_mixture_of_other_formulas": [{"formula": "Zr2Ni3As3", "space_group": "Pnma", "share_of_atoms": 0.364, "formation_energy_eV_per_atom": -0.861, "structure_is_from": "OQMD"}, {"formula": "Hf3Ni3As4", "space_group": "I-43d", "share_of_atoms": 0.341, "formation_energy_eV_per_atom": -0.851, "structure_is_from": "Alexandria"}, {"formula": "Hf3Ni7As4", "space_group": "C2/m", "share_of_atoms": 0.159, "formation_energy_eV_per_atom": -0.669, "structure_is_by_analogy": true}, {"formula": "HfNiAs", "space_group": "P6_3/mmc", "share_of_atoms": 0.136, "formation_energy_eV_per_atom": -0.868, "structure_is_from": "Alexandria"}], "energy_above_that_mixture_meV_per_atom": 21}, "structure": {"cell": {"a": 6.393, "b": 3.802, "c": 7.194, "beta": 90.16}, "sites": [["Hf", "1a", 0, 0, 0], ["Hf", "1a", 0.4906, 0, 0.866], ["Zr", "1b", 0.5421, 0.5, 0.4871], ["Ni", "1a", 0.4012, 0, 0.2367], ["Ni", "1a", 0.8774, 0, 0.6225], ["Ni", "1b", 0.1702, 0.5, 0.7397], ["Ni", "1b", 0.6572, 0.5, 0.1162], ["As", "1a", 0.2437, 0, 0.5487], ["As", "1a", 0.7843, 0, 0.3033], ["As", "1b", 0.2775, 0.5, 0.0773], ["As", "1b", 0.788, 0.5, 0.8011]], "relaxed_in": "r²SCAN", "before_relaxation": {"source": "a calculated one from the Open Quantum Materials Database", "space_group": "Pm", "cell": {"a": 6.413, "b": 3.817, "c": 7.26, "beta": 90.31}, "sites": [["Hf", "1a", 0, 0, 0], ["Hf", "1a", 0.49, 0, 0.8641], ["Zr", "1b", 0.5429, 0.5, 0.4891], ["Ni", "1a", 0.401, 0, 0.2368], ["Ni", "1a", 0.8772, 0, 0.6217], ["Ni", "1b", 0.1693, 0.5, 0.7373], ["Ni", "1b", 0.6597, 0.5, 0.1166], ["As", "1a", 0.2432, 0, 0.546], ["As", "1a", 0.7869, 0, 0.3033], ["As", "1b", 0.2782, 0.5, 0.0747], ["As", "1b", 0.7881, 0.5, 0.8023]]}}, "notes_on_the_results": {"notes": ["Through its 5 As, Hf1 shares edges with 4 Hf and 6 Ni, and corners with 4 Hf (Hf–As–Hf 134 to 138°), 4 Zr and 8 Ni. Through its 5 As, Hf2 shares edges with 4 Hf, 2 Zr and 6 Ni, and corners with 4 Hf (Hf–As–Hf 134 to 138°) and 8 Ni. Through its 5 As, Zr shares edges with 2 Hf, 2 Zr and 6 Ni, and corners with 4 Hf and 8 Ni. Through its 4 As, Ni1 shares edges with 2 Hf, 2 Zr and 2 Ni, and corners with 6 Hf and 8 Ni (Ni–As–Ni 108 to 127°). Through its 4 As, Ni2 shares edges with 2 Hf, 2 Zr and 2 Ni, and corners with 6 Hf, 2 Zr and 8 Ni (Ni–As–Ni 107 to 128°). Through their 4 As, Ni3 and Ni4 each share edges with 4 Hf, 1 Zr and 2 Ni, and corners with 2 Hf, 3 Zr and 8 Ni (Ni–As–Ni 101 to 128°).", "The formation energy is relative to hcp Hf, ω-Zr (lower in r²SCAN than its usual form), ferromagnetic fcc Ni and black As (not its usual form).", "No lower state came from starting with parallel spins.", "It has no gap, as the valence and conduction bands overlap, by at least 0.27 eV.", "With spin–orbit coupling it has no gap, as the valence and conduction bands overlap by at least 0.26 eV. Without it there is none, as they overlap by at least 0.27 eV. The two overlaps come from different k-points, so a change in them needn't all be the coupling's."]}, "run_times": {"relaxation_and_ground_state": ["The learned potential PET-OMat, first guess at the structure, which DFT may not use (11 atoms): 9 s on 4 vCPUs (AMD EPYC).", "r²SCAN single point, 2 runs (11 atoms): 21 s (192 k-points, light settings) and 25 s (48 k-points, spin-polarised) on 4 vCPUs (AMD EPYC).", "r²SCAN single point, 3 runs (11 atoms): from 14 s (192 k-points, spin-polarised, light settings) to 25 s (500 k-points) on 16 vCPUs (AMD EPYC), summing to 60 s.", "r²SCAN relaxation (11 atoms, 216 k-points, 6 steps): 31 s on 16 vCPUs (AMD EPYC).", "r²SCAN single point with band energies, 3 runs (11 atoms, 240 k-points): from 20 s (bands at 45 k-points) to 67 s (bands at 1,149 k-points) on 16 vCPUs (AMD EPYC), summing to 2.0 min.", "r²SCAN single point with band energies (11 atoms, 240 k-points, bands at 10 k-points): 32 s on 4 vCPUs (AMD EPYC).", "r²SCAN single point with density of states (11 atoms, 96 k-points, 768-point k-mesh for the density of states): 16 s on 16 vCPUs (AMD EPYC).", "r²SCAN+SOC single point with density of states (11 atoms, 96 k-points, 768-point k-mesh for the density of states): 81 s on 16 vCPUs (AMD EPYC).", "r²SCAN+SOC single point with band energies (11 atoms, 96 k-points, bands at 15 k-points): 25 s on 16 vCPUs (AMD EPYC).", "Together these used 94 vCPU-minutes."]}}